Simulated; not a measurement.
{"film": "NiAl", "face": "NiAl(110)", "precursor": "Ni(tmeda)Cl2", "co_reactants": ["Al(CH3)3", "H2"], "abbreviations": {"tmeda": "tetramethylethylenediamine, C6H16N2"}, "about": "A calculated cycle of thermal atomic layer deposition (ALD), in growth on one face of the film itself, so it says nothing of nucleation on another material. Its values are calculated, and use a measurement only where they say so. The precursor and the process may never have been tried, and volatility wasn't calculated. * marks an adsorbed species, (g) a gas and (s) a solid. Formulas show which atoms are joined, and no multiple bonds.", "caveat": "In rev-vdW-DF2's tests of this slab with Cl, CO and an adatom, a finer k-mesh than the energies' moved an energy of adsorption by up to 0.02 eV (1.2%), a wider cell (where the site was the same) by 0.01 eV (1.1%), and more held layers by 0.04 eV (2.9%), where the percentages are of those energies' mean size.", "series": ["Thermal ALD on NiAl(110) with Al(CH3)3 and then H2, in which the metal's precursor changes", "Thermal ALD on NiAl(110) from Ni(tmeda)Cl2, in which the co-reactant changes", "Thermal ALD from Ni(tmeda)Cl2 and Al(CH3)3 and then H2, in which the film or its face changes"], "conditions": "Ni(tmeda)Cl2 at 10 Pa for 2 s, then Al(CH3)3 at 100 Pa for 10 s, then H2 at 100 Pa for 10 s, each followed by 5 s in vacuum. Single Al(CH3)3 units are in equilibrium with larger molecules, which are taken to land as such units with no barrier.", "method": {"slab": "The slab was cut from the crystal at rev-vdW-DF2's lattice (a = 2.881 Å), and is 6.2 Å thick, with its lowest 50% of atoms held and Al and Ni outermost. In rev-vdW-DF2 it had the lowest surface energy of 8 endings of 5 low-index faces that aren't polar, each in its smallest cell, at chemical potentials midway between those of the film's equilibria with its two neighbouring solids.", "dft": "Plane-wave PAW DFT in our DFT code. Each adsorbed fragment and each step was calculated alone on a slab about 11 to 14 Å wide. Learned potentials proposed poses and paths, and rev-vdW-DF2 gave the structures and the adsorbates' harmonic vibrations. r²SCAN+rVV10, optB88-vdW and RPBE are single points on those. optB88-vdW is close kin to rev-vdW-DF2, so their agreement shows little. RPBE has no dispersion, and can leave a molecule unbound on those structures, which acts as a false barrier to its landing, so its kinetics means little for bulky precursors.", "network": "The steps were listed by rule: the loss of each ligand, the scissions of small fragments, chosen transfers of H and of ligands, and the ways to volatile products. A step outside that list may be faster. A metal complex or silane that any of our cycles doses is taken only in the pose in which it lands, even where a step makes it on the face. Some have a form that is lower by 0.2 to about 2 eV, so such a step can be far too slow. A larger ligand breaks down only by the one or two routes that a rough search with the learned potential PET-MAD found easiest, and takes H in one order. That choice matters: for one Ru precursor, adding other cycles' carbon fragments cut the growth 7 to 600 times, and the precursor's own deposition thousands of times. The co-reactant by itself runs on all this cycle's steps, which depend on the precursor's ligands, so its own deposit, and whether growth counts as self-limited, can differ greatly between cycles on one face.", "rates": "Harmonic transition-state theory, on the adsorbates' own modes less a saddle's lowest, with those under 50 cm⁻¹ raised to that, and ideal gases with their full entropy. There's no tunnelling, and equivalent paths count once. Diffusion and a molecule's landing in its adsorbed state are assumed to have no barrier. An atom joins or leaves a solid, with no barrier, as a bare adatom. On a flat face a lone one usually lies well above the solid, so the last ligand may leave more easily at a real step or island. A metal atom can also do so with one of the face's O, as at a kink, and in a further run with one halogen. Either can give etching, which may or may not be real. Where DFT's layers of a compound film's own elements, or of Al or Zn, gather into islands, atoms also pass straight between those and the solids, which can speed etching as well as growth, though a step's values are a lone adatom's. Other atoms first have to leave theirs.", "simulation": "Our own mean-field rate equations, with 15 sites a nm² and nothing fitted to measurements, ran from the clean face for up to 100 cycles. Residues can go on building up for thousands, so even a growth that isn't marked as still changing may later fall, or stop. By-products never return, one with a metal, Si or B but no C or H leaves no faster than its vapour pressure in that functional allows (where it isn't also a reactant, and the calculated solids and 100 Pa of O2 can make it up; RPBE's is often many powers of ten above the others', and can give false etching), and the face keeps its structure. In a cycle, residues stay on top and block the face, and a solid that their chemical potentials favour is only noted. The precursor was also run by itself, on the steps that all its cycles on this face share, and once more with its metal's carbides, nitrides, oxides and phosphides free to grow and one atomic layer of the film within reach. Any carbon of its own can also become graphite, with no barrier, in a third such run, and in no other. In those three its own O, and its N except on a nitride, are crowded as its other fragments are. No other solid has a surface of its own, so the model can miss the growth of an oxide that ends a real window. The cycles ended sooner only where they repeated exactly, or were very slow to integrate. Any others are marked as still changing if their deposit varied by over 5% plus 0.005 atoms a nm² in the last 30, unless they swing. A swing's mean can depend on the time steps. The metal and each calculated compound of the film's two elements can grow, with no barrier to nucleation or to mixing, though a bare metal atom reaches a compound only through its pure solid, and one atomic layer of the earlier film can react in each cycle, or in the whole of a reactant's run by itself. Many windows rest on that depth. Bare foreign adatoms that are under 1e-20 a site name no solid, unless the face also holds islands of them, or bare carbon chains.", "crowding": "A fragment's binding weakens as in DFT's layers of it, or of one with the same two or more atoms other than H, and steeply beyond the densest, which a small cell can make too sharp for a large ligand. Any other, and NH3, is raised by the layer's spreading pressure times its van der Waals footprint, and if it's volatile by at most its binding. Any attraction in DFT's layers is left out, unless single atoms gather into islands. A gas with a calculated vapour pressure counts as volatile above 1e-4 Pa, a sharp switch that can itself start or stop the growth. Only this cycle's own layers lend their curves, so another cycle on this face may crowd the same fragment differently. A molecule that may lie on top of the layer takes almost no room, so one that evaporates slowly can pile up past a layer. A metal complex's saddle is raised as its reactants are, and any other by the mean of its two sides. There are no hydrogen bonds between unlike species, so NH3 and H2O are hindered too much. In 5678 of our rev-vdW-DF2 calculations of a fragment or a saddle in a layer of another, made after this rule was chosen, the mean rise was 0.52 eV, and 0.80 eV by this rule, whose mean error was 0.50 eV (77% of the rises' mean size). 40% of those layers were of O, CO, Cl or F, and 75% on pure metals. A full layer can jam, since a step's products need their whole size in it, which can give a false lack of growth. Growth can be very sensitive to those sizes: making one residue 7% smaller cut one cycle's a hundredfold, and giving fragments that differ only in H their own sizes, in place of one, moved some onsets by over 200 K, in several functionals alike. The model also assumes that H crowds only H, that bare metal atoms crowd only each other, that a co-reactant's own O, N, halogen, Si, B, Al or Zn species crowd only each other (but for O beside a halide or oxide precursor), and that all the rest crowd each other. In DFT's layers those groups do crowd each other. The assumption stands in for a real layer's defects and for reactions on top of it, so the groups' amounts can add up to more than a real face holds. One further run has a single group. Where a layer was calculated in two cells, and its lone fragment binds more strongly in the wider one than in the narrower, that gain is left out, as is any smaller repulsion."}, "checks_against_measurements": ["This model missed our pass mark against published processes (70% of each outcome right, and temperatures within 50 K, better than guessing their median and 75% in order). So did an earlier version, whose cases guided its changes. It ran at its own doses, on flat faces, and is fitted to no case, but wasn't built blind to any. Growth counted, self-limited or not, at any temperature that the paper tried, unless one foreign solid stayed favoured. The figures are rev-vdW-DF2's. Its new cases are too few for a pass. Of 6 processes that grew the metal, it grew it in 3, but all of those are just old cases with one more dose. In 6 that grew an oxide or a nitride, it grew no metal, but nothing else either. For 7 precursors, its temperatures of decomposition were a mean 219 K from the published ones (42% of the absolute temperature; +162 K with its sign), or 120 K (23%; +40 K) if their carbon can become graphite, against 85 K for guessing their median. Many of the published ones are only upper bounds, and one is disputed. On the old cases, which are no test of the changes, it grew the metal in 19 of the 24 that did (RPBE in 4, and rev-vdW-DF2 in 2 if every adsorbate crowds every other), and wrongly in 3 of the 11 that didn't. It was off by 78 K (16%; +58 K) in 18 lowest reported temperatures of growth, against 47 K for guessing, and by 267 K (50%; +255 K) in 8 of decomposition, or 126 K (24%; +37 K) with graphite, against 86 K. Temperatures outside 50 to 650 °C count as those ends, and without graphite 9 of the 15 precursors didn't decompose below 650 °C. Most of the processes that grew the metal burn the ligands of Ru, Rh or Ir, and none confirms the model's growth from a chloride, or of a silicide or an aluminide.", "Against the tabulated enthalpies of 26 whole reactions of 12 precursors (halides, carbonyls and RuO₄), for each molecule of precursor, the mean absolute error was 1.57 eV (47% of the mean size) in rev-vdW-DF2, 1.59 (47%) in r²SCAN+rVV10, 1.94 (57%) in optB88-vdW and 1.76 (52%) in RPBE. Every one was too far uphill in every method, so the methods' spread doesn't show this error. VASP repeated three of them in all but RPBE, and was a further 0.05 to 0.36 eV uphill (2% to 13% of the error). In rev-vdW-DF2, 93 differences between them of over 0.3 eV (5.1 on average) were 15% off, and 95% had the right sign. So rev-vdW-DF2 missed our pass mark (0.5 eV and 15%). For 3 that burn two precursors' ligands, the mean absolute error was 5.53 eV (8.9% of the mean size) in rev-vdW-DF2, 4.46 (7.1%) in r²SCAN+rVV10, 5.67 (9.1%) in optB88-vdW and 4.88 (7.8%) in RPBE. So rev-vdW-DF2 missed our pass mark (the same).", "Against 15 barriers of small molecules on Ru, Rh, Ir and NiAl, derived from measurements (three are those of functionals that match molecular beams, one of them RPBE), the mean absolute error was 0.41 eV (46% of the mean size) in rev-vdW-DF2, 0.50 (55%) in r²SCAN+rVV10, 0.35 (39%) in optB88-vdW and 0.16 (18%) in RPBE. On average rev-vdW-DF2 put the 7 from the gas 0.56 eV (77%) too low, the 5 splittings on the surface 0.29 eV (31%) too low and the 3 recombinations 0.28 eV (22%) too high. In rev-vdW-DF2, 29 differences between them of over 0.2 eV (0.87 on average) were 58% off, and 86% had the right sign. So rev-vdW-DF2 missed our pass mark (0.2 eV and 25%, with differences under 50% off and 85% right in sign). RPBE met it. Trends between faces are barely tested. No measured case had a halogen, a precursor or a large ligand, or was on Mo or a silicide.", "Against 9 binding energies of H, O and small molecules on Ru, Rh and Ir, derived from measurements, the mean absolute error was 0.33 eV (29% of the mean size) in rev-vdW-DF2, 0.49 (43%) in r²SCAN+rVV10, 0.33 (29%) in optB88-vdW and 0.29 (25%) in RPBE. In rev-vdW-DF2, all of them were too strong. RPBE's error is mostly that of NH₃ and two alkanes, which it binds too weakly or not at all. In rev-vdW-DF2, 7 differences between them of over 0.2 eV (0.61 on average) were 25% off, and 100% had the right sign. So rev-vdW-DF2 missed our pass mark (0.2 eV and 25%, with differences under 50% off and 85% right in sign). Trends between faces are barely tested. No measured case had a halogen, a precursor or a large ligand, or was on Mo or a compound."], "this_network": {"fragments": 107, "steps": {"with a saddle": 150, "with no saddle on their lowest proposed path": 4, "with an estimated top": 6, "dropped, since a fragment of theirs falls apart by itself": 1, "left out for want of a value": 1}, "layers": 17, "left_out": ["Ni(tmeda)Cl2* + H* → Ni(tmeda)Cl* + HCl*"]}, "how_steps_are_given": "Each functional's list is the reaction energy and the barrier (electronic, in eV), and log10 of the rate constant per second at 200, 300 and 400 °C. All are for the bare face, and count from reactants that lie apart, so crowding changes them. A rate is the constant times each reactant's coverage, and a landing's is for one site at its dose's pressure. The bonds and the prefactor are rev-vdW-DF2's, and the prefactor goes with the electronic barrier at 300 °C. The lists of fastest steps rank only scissions, chosen transfers and desorption, and not additions or most other reverse steps, which may be faster.", "cycle": {"simulation": "rev-vdW-DF2's at 350 °C", "outcome": "self-limited growth, off the film's composition, with solid AlN favoured", "its last cycle's balance for each Ni atom, to two figures, without traces but with side reactions, which an endless supply of gas can make huge": "Ni(tmeda)Cl2(g) + 4.2 Al(CH3)3(g) → 0.42 Ni2Al3(s) + 0.018 Ni3Al4(s) + 0.11 NiAl3(s) + 0.61 Al(CH3)2Cl(g) + 1.1 AlH(CH3)2(g) + 0.59 Al(CH3)Cl2(g) + 0.2 AlCl(g) + 0.21 tmeda(g) + 0.098 C2H4(g) + 3.3 C2H2(g) + 1.1 HCN(g) + 5.9 H2(g) + 5.1 CH3(g) + 0.088 CH4(g) + 0.38 NH3(g)", "route": "One closed route along that cycle's net flows, for one unit of Ni2Al3. Others run beside it, so its net reaction needn't be the balance. On balance this route takes up no H2.", "net": {"reaction": "2 Ni(tmeda)Cl2(g) + 7 Al(CH3)3(g) → Ni2Al3(s) + 4 Al(CH3)2Cl(g) + 2 tmeda(g) + 13 CH3(g)", "electronic energy, and free energy at 200, 300 and 400 °C with each gas at 1 bar, in eV": {"rev-vdW-DF2": [16.66, 8.6, 7.18, 5.79], "r²SCAN+rVV10": [15.81, 7.75, 6.34, 4.94], "optB88-vdW": [16.74, 8.68, 7.27, 5.87], "RPBE": [14.76, 6.7, 5.28, 3.88]}, "agreement": "The functionals agree on the sign at 300 °C, where they differ by up to 1.99 eV, or 31% of its mean size.", "by_other_methods": {"about": "Enthalpy at 298 K, partly from measurement. The gases and the solid's free atoms are in each method, in Gaussians, with rev-vdW-DF2's vibrations. The atoms condense by their elements' measured enthalpies of sublimation (CRC Handbook, 2000), and a compound forms from its elements in rev-vdW-DF2. It has no spin–orbit coupling, whose lowering of a heavy atom would put deposition further downhill. No rate or simulation uses it. Against the tabulated enthalpies of 12 reductions of gaseous halides and oxides by H₂, the mean absolute error was 0.46 eV (20% of the mean size) in ωB97M-V, 0.55 (23%) in ωB97M(2) and 0.35 (15%) in CCSD(T). So ωB97M-V missed our pass mark (0.5 eV and 15%). On the 26 reactions by which the slabs' methods were checked, the mean absolute error was 0.72 eV (21% of the mean size) in ωB97M-V, 0.85 (25%) in ωB97M(2) and 0.32 (9.4%) in CCSD(T). On the 3 that burn ligands, the mean absolute error was 1.68 eV (2.7% of the mean size) in ωB97M-V, 1.68 (2.7%) in ωB97M(2) and 0.32 (2.1%) in CCSD(T) (on the 1 that gave a value). No scored case had Rh or Ir. The double hybrid ωB97M(2) can break down on Ni and Co complexes: it gives 4.0 eV for Ni(CO)4 → Ni + 4 CO, over twice CCSD(T)'s 1.9. No scored case had Co.", "enthalpy_at_25_°C_eV": {"CCSD(T)": 16.96, "ωB97M-V": 17.26, "ωB97M(2)": 17.8}}}, "doses": [{"dose": "Ni(tmeda)Cl2", "sum": "2 Ni(tmeda)Cl2(g) + 7 Al* → Ni2Al3(s) + 4 AlCl* + 2 tmeda(g)", "steps": [{"step": "Ni(tmeda)Cl2(g) → Ni(tmeda)Cl2*", "times": "2", "rev-vdW-DF2": [-1.61, 0.0, 3.7, 3.7, 3.6], "r²SCAN+rVV10": [-1.44, 0.0, 3.7, 3.7, 3.6], "optB88-vdW": [-1.77, 0.0, 3.7, 3.7, 3.6], "RPBE": [-0.08, 0.0, 0.3, 0.3, 0.4]}, {"step": "Ni(tmeda)Cl2* → Ni(tmeda)Cl* + Cl*", "times": "2", "note": "In DFT further bonds parted beyond its top.", "rev-vdW-DF2": [-0.97, 10.5, 10.9, 11.2], "r²SCAN+rVV10": [-0.7, 0.26, 10.1, 10.6, 10.9], "optB88-vdW": [-0.89, 0.25, 10.2, 10.7, 11.0], "RPBE": [-0.56, 8.9, 9.6, 10.1], "bonds_at_the_saddle": "Ni–Cl 2.87 Å", "log10_prefactor": 12.9}, {"step": "Ni(tmeda)Cl* → Ni(tmeda)* + Cl*", "times": "2", "note": "Its lowest proposed path had no saddle. Any further barrier is the height of a pose on that path over the lowest one.", "rev-vdW-DF2": [0.12, 0.16, 11.1, 11.4, 11.6], "r²SCAN+rVV10": [0.08, 0.16, 11.0, 11.3, 11.5], "optB88-vdW": [0.15, 0.17, 11.0, 11.3, 11.5], "RPBE": [0.0, 0.13, 11.4, 11.7, 11.8], "log10_prefactor": 12.8}, {"step": "Ni(tmeda)* → Ni* + tmeda*", "times": "2", "note": "Its top is the highest of several saddles.", "rev-vdW-DF2": [0.54, 0.96, 3.0, 4.7, 5.9], "r²SCAN+rVV10": [0.74, 1.11, 1.4, 3.4, 4.8], "optB88-vdW": [0.51, 0.92, 3.4, 5.1, 6.2], "RPBE": [0.83, 1.12, 1.3, 3.3, 4.7], "bonds_at_the_saddle": "Ni–N 2.78 Å", "log10_prefactor": 13.2}, {"step": "tmeda* → tmeda(g)", "times": "2", "rev-vdW-DF2": [1.45, 1.45, 4.5, 7.0, 8.7], "r²SCAN+rVV10": [1.57, 1.57, 3.3, 5.9, 7.8], "optB88-vdW": [1.57, 1.57, 3.2, 5.9, 7.7], "RPBE": [-0.15, 0.0, 13.0, 13.1, 13.1], "log10_prefactor": 19.7}, {"step": "Ni* → Ni(s)", "times": "2", "reaction_energy_eV": {"rev-vdW-DF2": -0.96, "r²SCAN+rVV10": -1.2, "optB88-vdW": -0.92, "RPBE": -0.87}}, {"step": "1/3 Ni(s) + Al* → 1/3 NiAl3(s)", "times": "6", "reaction_energy_eV": {"rev-vdW-DF2": -0.74, "r²SCAN+rVV10": -0.82, "optB88-vdW": -0.7, "RPBE": -0.86}}, {"step": "2/3 NiAl3(s) → 1/3 Ni2Al3(s) + Al*", "times": "3", "reaction_energy_eV": {"rev-vdW-DF2": 0.25, "r²SCAN+rVV10": 0.31, "optB88-vdW": 0.19, "RPBE": 0.4}}, {"step": "Al* + Cl* → AlCl*", "times": "4", "rev-vdW-DF2": [-1.08, 0.04, 12.1, 12.1, 12.2], "r²SCAN+rVV10": [-1.2, 0.09, 11.5, 11.6, 11.8], "optB88-vdW": [-1.1, 0.03, 12.1, 12.2, 12.2], "RPBE": [-1.43, 0.04, 12.0, 12.1, 12.1], "bonds_at_the_saddle": "Al–Cl 3.38 Å", "log10_prefactor": 12.4}]}, {"dose": "Al(CH3)3", "sum": "7 Al(CH3)3(g) + 4 AlCl* → 4 Al(CH3)2Cl(g) + 7 Al* + 13 CH3(g)", "steps": [{"step": "Al(CH3)3(g) → Al(CH3)3*", "times": "7", "rev-vdW-DF2": [-0.91, 0.0, 5.0, 4.9, 4.9], "r²SCAN+rVV10": [-1.08, 0.0, 5.0, 4.9, 4.9], "optB88-vdW": [-0.93, 0.0, 5.0, 4.9, 4.9], "RPBE": [0.05, 0.05, -0.9, -0.6, -0.3]}, {"step": "Al(CH3)3* → Al(CH3)2* + CH3*", "times": "7", "rev-vdW-DF2": [-0.11, 0.13, 11.9, 12.1, 12.2], "r²SCAN+rVV10": [-0.26, 0.06, 12.5, 12.6, 12.7], "optB88-vdW": [0.0, 0.21, 11.0, 11.4, 11.6], "RPBE": [-0.08, 0.19, 11.2, 11.6, 11.8], "bonds_at_the_saddle": "Al–C 2.90 Å", "log10_prefactor": 13.2}, {"step": "Al(CH3)2* → Al(CH3)* + CH3*", "times": "3", "rev-vdW-DF2": [0.25, 0.42, 7.2, 8.0, 8.5], "r²SCAN+rVV10": [0.08, 0.36, 7.8, 8.5, 8.9], "optB88-vdW": [0.45, 6.8, 7.7, 8.2], "RPBE": [0.39, 0.56, 5.7, 6.7, 7.4], "bonds_at_the_saddle": "Al–C 3.01 Å", "log10_prefactor": 11.7}, {"step": "Al(CH3)* → Al* + CH3*", "times": "7", "rev-vdW-DF2": [1.26, 1.47, -3.4, -0.7, 1.2], "r²SCAN+rVV10": [1.33, 1.69, -5.6, -2.5, -0.4], "optB88-vdW": [1.33, 1.47, -3.3, -0.6, 1.3], "RPBE": [1.63, 1.81, -6.9, -3.6, -1.3], "bonds_at_the_saddle": "Al–C 3.02 Å", "log10_prefactor": 12.3}, {"step": "AlCl* + CH3* → Al(CH3)Cl*", "times": "4", "rev-vdW-DF2": [-0.58, 0.18, 10.9, 11.2, 11.5], "r²SCAN+rVV10": [-0.43, 0.3, 9.6, 10.2, 10.6], "optB88-vdW": [-0.68, 0.1, 11.7, 11.9, 12.1], "RPBE": [-0.68, 0.17, 10.9, 11.3, 11.5], "bonds_at_the_saddle": "Al–C 2.99 Å", "log10_prefactor": 12.8}, {"step": "Al(CH3)Cl* → Al(CH3)* + Cl*", "times": "4", "note": "Its lowest proposed path had no saddle. Any further barrier is the height of a pose on that path over the lowest one.", "rev-vdW-DF2": [0.4, 0.4, 9.0, 9.8, 10.4], "r²SCAN+rVV10": [0.31, 0.34, 9.9, 10.6, 11.1], "optB88-vdW": [0.45, 0.45, 8.4, 9.3, 10.0], "RPBE": [0.49, 0.51, 8.0, 9.0, 9.7], "log10_prefactor": 13.3}, {"step": "Al(CH3)2* + Cl* → Al(CH3)2Cl*", "times": "4", "rev-vdW-DF2": [-0.18, 0.03, 11.8, 11.9, 11.9], "r²SCAN+rVV10": [-0.05, 0.08, 11.3, 11.5, 11.6], "optB88-vdW": [-0.27, 0.0, 12.2, 12.1, 12.1], "RPBE": [-0.25, 0.06, 11.5, 11.6, 11.7], "bonds_at_the_saddle": "Al–Cl 3.52 Å", "log10_prefactor": 12.1}, {"step": "Al(CH3)2Cl* → Al(CH3)2Cl(g)", "times": "4", "rev-vdW-DF2": [1.16, 1.16, 5.7, 7.7, 9.0], "r²SCAN+rVV10": [1.28, 1.28, 4.4, 6.6, 8.1], "optB88-vdW": [1.21, 1.21, 5.1, 7.2, 8.6], "RPBE": [0.26, 0.26, 13.0, 13.1, 13.1], "log10_prefactor": 17.9}, {"step": "CH3* → CH3(g)", "times": "13", "rev-vdW-DF2": [1.69, 1.69, -0.5, 2.4, 4.4], "r²SCAN+rVV10": [1.69, 1.69, -0.6, 2.4, 4.4], "optB88-vdW": [1.59, 1.59, 0.5, 3.3, 5.2], "RPBE": [1.12, 1.12, 5.5, 7.4, 8.7], "log10_prefactor": 17.2}]}]}, "competing_reactions": {"fastest_steps_of_each_reactant_and_ligand": {"Ni(tmeda)Cl2*": [{"step": "Ni(tmeda)Cl2* + Al* → Ni(tmeda)Cl* + AlCl*", "rev-vdW-DF2": [-2.05, 0.13, 11.3, 11.5, 11.7], "r²SCAN+rVV10": [-1.9, 0.27, 9.8, 10.3, 10.7], "optB88-vdW": [-1.98, 0.1, 11.5, 11.7, 11.9], "RPBE": [-1.99, 0.02, 12.5, 12.5, 12.5], "bonds_at_the_saddle": "Ni–Cl 2.33 Å, Cl–Al 2.71 Å", "log10_prefactor": 12.7}, {"step": "Ni(tmeda)Cl2* + Al(CH3)2* → Ni(tmeda)Cl* + Al(CH3)2Cl*", "note": "Its top isn't a converged saddle, but is held where a learned potential's was. In DFT further bonds parted beyond its top.", "rev-vdW-DF2": [-1.15, 0.03, 10.8, 10.9, 10.9], "r²SCAN+rVV10": [-0.75, 0.04, 10.7, 10.8, 10.8], "optB88-vdW": [-1.15, 0.0, 11.4, 11.4, 11.3], "RPBE": [-0.81, 0.35, 7.4, 8.1, 8.5], "log10_prefactor": 11.1}, {"step": "Ni(tmeda)Cl2* → Ni(tmeda)Cl* + Cl*", "values": "as above"}, {"step": "Ni(tmeda)Cl2* → Ni(tmeda)Cl2(g)", "rev-vdW-DF2": [1.61, 1.61, 0.1, 2.9, 4.9], "r²SCAN+rVV10": [1.44, 1.44, 1.9, 4.4, 6.2], "optB88-vdW": [1.77, 1.77, -1.5, 1.6, 3.8], "RPBE": [0.08, 0.08, 13.0, 13.1, 13.1], "log10_prefactor": 17.1}], "Al(CH3)3*": [{"step": "Al(CH3)3* → Al(CH3)2* + CH3*", "values": "as above"}, {"step": "Al(CH3)3* → Al(CH3)3(g)", "rev-vdW-DF2": [0.91, 0.91, 8.6, 10.2, 11.2], "r²SCAN+rVV10": [1.08, 1.08, 6.8, 8.6, 9.9], "optB88-vdW": [0.93, 0.93, 8.4, 10.0, 11.0], "RPBE": [-0.05, 0.0, 13.0, 13.1, 13.1], "log10_prefactor": 18.2}, {"step": "Ni(tmeda)Cl2* + Al(CH3)3* → Ni(tmeda)Cl* + Al(CH3)3Cl*", "note": "Its top isn't a converged saddle, but is held where a learned potential's was. In DFT further bonds parted beyond its top.", "rev-vdW-DF2": [-0.72, 0.28, 8.8, 9.3, 9.7], "r²SCAN+rVV10": [-0.3, 0.28, 8.8, 9.3, 9.7], "optB88-vdW": [-0.75, 0.27, 8.9, 9.4, 9.7], "RPBE": [-0.67, 0.8, 3.3, 4.7, 5.8], "log10_prefactor": 11.8}], "H2*": [{"step": "H2* → H2(g)", "rev-vdW-DF2": [0.04, 0.04, 11.8, 11.7, 11.6], "r²SCAN+rVV10": [0.04, 0.04, 11.8, 11.7, 11.6], "optB88-vdW": [0.05, 0.05, 11.6, 11.6, 11.5], "RPBE": [-0.01, 0.0, 12.3, 12.1, 11.9], "log10_prefactor": 12.0}, {"step": "H2* → 2 H*", "note": "Its top is the highest of several saddles.", "rev-vdW-DF2": [-0.57, 0.21, 8.8, 9.0, 9.2], "r²SCAN+rVV10": [-0.86, 0.01, 10.9, 10.8, 10.7], "optB88-vdW": [-0.44, 0.33, 7.5, 8.0, 8.3], "RPBE": [-0.36, 0.38, 6.9, 7.5, 7.9], "bonds_at_the_saddle": "H–H 1.26 Å", "log10_prefactor": 10.9}, {"step": "H2* + Cl* → HCl* + H*", "note": "Its top is the highest of several saddles.", "rev-vdW-DF2": [0.55, 0.84, 2.3, 3.7, 4.6], "r²SCAN+rVV10": [0.53, 0.85, 2.2, 3.6, 4.5], "optB88-vdW": [0.62, 0.93, 1.4, 2.9, 4.0], "RPBE": [0.39, 0.82, 2.6, 3.9, 4.8], "bonds_at_the_saddle": "H–H 1.41 Å, H–Cl 1.43 Å", "log10_prefactor": 11.1}], "tmeda*": [{"step": "tmeda* → tmeda(g)", "values": "as above"}, {"step": "tmeda* → CH3N(CH3)CH2CHN(CH3)CH3* + H*", "rev-vdW-DF2": [0.24, 1.18, 2.1, 4.1, 5.5], "r²SCAN+rVV10": [0.08, 1.14, 2.6, 4.5, 5.8], "optB88-vdW": [0.34, 1.29, 0.9, 3.1, 4.6], "RPBE": [0.49, 1.33, 0.5, 2.7, 4.3], "bonds_at_the_saddle": "C–H 1.50 Å", "log10_prefactor": 14.4}, {"step": "tmeda* → CH3N(CH2)CH2CH2N(CH3)CH3* + H*", "rev-vdW-DF2": [0.41, 1.27, 0.7, 2.9, 4.4], "r²SCAN+rVV10": [0.26, 1.21, 1.4, 3.4, 4.8], "optB88-vdW": [0.51, 1.39, -0.5, 1.8, 3.5], "RPBE": [0.63, 1.46, -1.2, 1.2, 3.0], "bonds_at_the_saddle": "C–H 1.54 Å", "log10_prefactor": 14.0}], "CH3*": [{"step": "CH3* → CH2* + H*", "rev-vdW-DF2": [0.4, 0.87, 5.1, 6.5, 7.5], "r²SCAN+rVV10": [0.36, 0.89, 5.0, 6.4, 7.5], "optB88-vdW": [0.43, 0.92, 4.6, 6.1, 7.2], "RPBE": [0.53, 0.96, 4.2, 5.8, 6.9], "bonds_at_the_saddle": "C–H 1.88 Å", "log10_prefactor": 14.2}, {"step": "CH3* → CH3(g)", "values": "as above"}]}, "the_precursor_alone": {"about": "One dose and purge of the precursor on the clean face at 400 °C, in rev-vdW-DF2's simulation.", "gases_given_off_less_taken_up_per_nm2": {"H2(g)": 13, "Ni(tmeda)Cl2(g)": -8.5, "HCl(g)": 7.1, "tmeda(g)": 5.5, "C2H2(g)": 4.2, "AlCl3(g)": 3.2, "HCN(g)": 0.035}, "left_on_each_nm2": {"NCHCHN*": 2.8, "C2*": 1.8, "Ni*": 1.6, "Cl*": 0.36, "N*": 0.31}, "one_of_its_routes": "Ni(tmeda)Cl2(g) → Ni* + 5/6 tmeda(g) + 1/6 NCHCHN* + 1/6 C2H2(g) + 2 HCl(g) + 1/6 C2*", "steps": [{"step": "Ni(tmeda)Cl2(g) → Ni(tmeda)Cl2*", "values": "as above"}, {"step": "Ni(tmeda)Cl2* → Ni(tmeda)Cl* + Cl*", "values": "as above"}, {"step": "Ni(tmeda)Cl* → Ni(tmeda)* + Cl*", "times": "1/6", "values": "as above"}, {"step": "Ni(tmeda)Cl* → NiCl* + tmeda*", "times": "5/6", "rev-vdW-DF2": [0.26, 0.62, 7.2, 8.3, 9.1], "r²SCAN+rVV10": [0.41, 0.79, 5.4, 6.8, 7.8], "optB88-vdW": [0.24, 0.56, 7.8, 8.8, 9.5], "RPBE": [0.32, 0.53, 8.1, 9.1, 9.7], "bonds_at_the_saddle": "Ni–N 2.96 Å", "log10_prefactor": 13.7}, {"step": "Ni(tmeda)* → Ni(CH3N(CH2)CH2CH2N(CH3)CH3)* + H*", "times": "1/6", "rev-vdW-DF2": [0.43, 0.95, 4.7, 6.2, 7.2], "r²SCAN+rVV10": [0.96, 4.6, 6.1, 7.1], "optB88-vdW": [0.46, 1.05, 3.6, 5.3, 6.5], "RPBE": [0.69, 1.02, 3.9, 5.5, 6.7], "bonds_at_the_saddle": "C–H 1.53 Å", "log10_prefactor": 14.5}, {"step": "Ni(CH3N(CH2)CH2CH2N(CH3)CH3)* → Ni* + CH3N(CH2)CH2CH2N(CH3)CH3*", "times": "1/6", "note": "Its top is the highest of several saddles.", "rev-vdW-DF2": [0.52, 0.85, 4.0, 5.5, 6.6], "r²SCAN+rVV10": [0.63, 0.94, 2.9, 4.6, 5.8], "optB88-vdW": [0.56, 0.89, 3.5, 5.1, 6.2], "RPBE": [0.77, 1.12, 1.1, 3.1, 4.5], "bonds_at_the_saddle": "Ni–N 2.62 Å", "log10_prefactor": 12.9}, {"step": "CH3N(CH2)CH2CH2N(CH3)CH3* → CH3N(CH)CH2CH2N(CH3)CH3* + H*", "times": "1/6", "rev-vdW-DF2": [0.18, 0.7, 7.1, 8.1, 8.8], "r²SCAN+rVV10": [0.08, 0.67, 7.3, 8.3, 9.0], "optB88-vdW": [0.22, 0.74, 6.6, 7.7, 8.5], "RPBE": [0.36, 0.88, 5.1, 6.5, 7.5], "bonds_at_the_saddle": "C–H 1.77 Å", "log10_prefactor": 14.2}, {"step": "tmeda* → tmeda(g)", "times": "5/6", "values": "as above"}, {"step": "CH3N(CH)CH2CH2N(CH3)CH3* → CH3N(C)CH2CH2N(CH3)CH3* + H*", "times": "1/6", "rev-vdW-DF2": [-0.06, 0.76, 6.9, 8.2, 9.1], "r²SCAN+rVV10": [-0.17, 0.72, 7.3, 8.5, 9.4], "optB88-vdW": [0.05, 0.88, 5.7, 7.1, 8.2], "RPBE": [-0.25, 0.54, 9.2, 10.1, 10.7], "bonds_at_the_saddle": "C–H 1.47 Å", "log10_prefactor": 14.8}, {"step": "CH3N(C)CH2CH2N(CH3)CH3* → CH3N(C)CH2CH2N(CH2)CH3* + H*", "times": "1/6", "rev-vdW-DF2": [0.54, 1.41, -0.8, 1.5, 3.2], "r²SCAN+rVV10": [0.4, 1.36, -0.3, 2.0, 3.6], "optB88-vdW": [0.65, 1.54, -2.1, 0.5, 2.3], "RPBE": [0.76, 1.69, -3.7, -0.9, 1.2], "bonds_at_the_saddle": "C–H 1.52 Å", "log10_prefactor": 14.0}, {"step": "CH3N(C)CH2CH2N(CH2)CH3* → CH3N(C)CH2CH2N(CH)CH3* + H*", "times": "1/6", "rev-vdW-DF2": [0.16, 0.75, 6.0, 7.2, 8.0], "r²SCAN+rVV10": [0.03, 0.71, 6.3, 7.5, 8.2], "optB88-vdW": [0.21, 0.79, 5.5, 6.8, 7.7], "RPBE": [0.31, 0.9, 4.3, 5.8, 6.8], "bonds_at_the_saddle": "C–H 1.75 Å", "log10_prefactor": 13.7}, {"step": "CH3N(C)CH2CH2N(CH)CH3* → CH3N(C)CH2CH2NCH3* + CH*", "times": "1/6", "rev-vdW-DF2": [-0.08, 0.72, 6.4, 7.6, 8.5], "r²SCAN+rVV10": [-0.14, 0.75, 6.1, 7.4, 8.3], "optB88-vdW": [-0.1, 0.72, 6.3, 7.6, 8.5], "RPBE": [-0.05, 0.63, 7.4, 8.4, 9.2], "bonds_at_the_saddle": "N–C 2.14 Å", "log10_prefactor": 13.9}, {"step": "CH3N(C)CH2CH2NCH3* → CH3N(C)CH2CH2NCH2* + H*", "times": "1/6", "rev-vdW-DF2": [0.03, 0.84, 5.0, 6.3, 7.3], "r²SCAN+rVV10": [-0.13, 0.76, 5.9, 7.1, 7.9], "optB88-vdW": [0.12, 0.95, 3.8, 5.4, 6.4], "RPBE": [0.17, 0.95, 3.8, 5.3, 6.4], "bonds_at_the_saddle": "C–H 1.57 Å", "log10_prefactor": 13.7}, {"step": "CH3N(C)CH2CH2NCH2* → CH3N(C)CH2CH2NCH* + H*", "times": "1/6", "rev-vdW-DF2": [-0.04, 0.53, 8.8, 9.6, 10.1], "r²SCAN+rVV10": [-0.16, 0.47, 9.3, 10.0, 10.5], "optB88-vdW": [0.04, 0.6, 8.0, 8.9, 9.5], "RPBE": [0.03, 0.63, 7.7, 8.7, 9.4], "bonds_at_the_saddle": "C–H 1.60 Å", "log10_prefactor": 14.2}, {"step": "CH3N(C)CH2CH2NCH* → CH3N(C)CH2CH2N* + CH*", "times": "1/6", "rev-vdW-DF2": [-0.28, 0.99, 3.1, 4.9, 6.1], "r²SCAN+rVV10": [-0.3, 1.0, 2.9, 4.7, 6.0], "optB88-vdW": [0.97, 3.2, 5.0, 6.2], "RPBE": [-0.26, 1.04, 2.5, 4.4, 5.7], "bonds_at_the_saddle": "N–C 1.88 Å", "log10_prefactor": 13.5}, {"step": "CH3N(C)CH2CH2N* → CH3NCH2CH2N* + C*", "times": "1/6", "rev-vdW-DF2": [0.14, 1.17, 0.7, 2.8, 4.3], "r²SCAN+rVV10": [0.02, 1.23, 0.0, 2.2, 3.8], "optB88-vdW": [0.05, 1.05, 1.9, 3.8, 5.1], "RPBE": [0.38, 1.3, -0.6, 1.7, 3.3], "bonds_at_the_saddle": "C–N 2.09 Å", "log10_prefactor": 13.1}, {"step": "CH3NCH2CH2N* → CH2NCH2CH2N* + H*", "times": "1/6", "rev-vdW-DF2": [0.28, 1.12, 3.0, 4.9, 6.2], "r²SCAN+rVV10": [0.18, 1.17, 2.5, 4.5, 5.8], "optB88-vdW": [0.32, 1.17, 2.5, 4.4, 5.8], "RPBE": [0.44, 1.12, 3.0, 4.8, 6.2], "bonds_at_the_saddle": "C–H 1.79 Å", "log10_prefactor": 14.7}, {"step": "CH2NCH2CH2N* → CHNCH2CH2N* + H*", "times": "1/6", "rev-vdW-DF2": [-0.02, 0.82, 6.0, 7.3, 8.3], "r²SCAN+rVV10": [-0.14, 0.81, 6.1, 7.4, 8.3], "optB88-vdW": [0.05, 0.86, 5.6, 7.0, 8.0], "RPBE": [0.04, 0.82, 6.0, 7.3, 8.2], "bonds_at_the_saddle": "C–H 1.44 Å", "log10_prefactor": 14.5}, {"step": "CHNCH2CH2N* → NCH2CH2N* + CH*", "times": "1/6", "rev-vdW-DF2": [-0.17, 1.04, 2.9, 4.8, 6.1], "r²SCAN+rVV10": [1.04, 2.9, 4.8, 6.1], "optB88-vdW": [-0.2, 1.08, 2.5, 4.4, 5.8], "RPBE": [-0.17, 1.1, 2.3, 4.3, 5.6], "bonds_at_the_saddle": "C–N 1.88 Å", "log10_prefactor": 13.9}, {"step": "NCH2CH2N* → NCH2CHN* + H*", "times": "1/6", "rev-vdW-DF2": [0.36, 0.92, 4.9, 6.3, 7.3], "r²SCAN+rVV10": [0.26, 0.89, 5.2, 6.6, 7.6], "optB88-vdW": [0.43, 0.98, 4.2, 5.7, 6.9], "RPBE": [0.51, 1.06, 3.4, 5.1, 6.3], "bonds_at_the_saddle": "C–H 1.63 Å", "log10_prefactor": 14.4}, {"step": "NCH2CHN* → NCHCHN* + H*", "times": "1/6", "rev-vdW-DF2": [-0.08, 0.92, 4.7, 6.2, 7.3], "r²SCAN+rVV10": [-0.12, 0.88, 5.1, 6.6, 7.6], "optB88-vdW": [-0.06, 1.01, 3.8, 5.5, 6.6], "RPBE": [-0.1, 1.02, 3.7, 5.4, 6.5], "bonds_at_the_saddle": "C–H 1.54 Å", "log10_prefactor": 14.3}, {"step": "NiCl* → Ni* + Cl*", "times": "5/6", "rev-vdW-DF2": [0.4, 0.44, 8.0, 8.8, 9.4], "r²SCAN+rVV10": [0.41, 0.49, 7.5, 8.4, 9.0], "optB88-vdW": [0.42, 0.44, 8.0, 8.8, 9.4], "RPBE": [0.51, 0.51, 7.4, 8.3, 9.0], "bonds_at_the_saddle": "Ni–Cl 3.06 Å", "log10_prefactor": 12.7}, {"step": "2 CH* → C2H2*", "times": "1/6", "rev-vdW-DF2": [-0.52, 0.97, 2.6, 4.4, 5.7], "r²SCAN+rVV10": [-0.52, 1.05, 1.7, 3.7, 5.1], "optB88-vdW": [-0.5, 0.96, 2.7, 4.5, 5.8], "RPBE": [-0.55, 0.98, 2.5, 4.3, 5.6], "bonds_at_the_saddle": "C–C 2.20 Å", "log10_prefactor": 13.0}, {"step": "C2H2* → C2H2(g)", "times": "1/6", "rev-vdW-DF2": [2.15, 2.15, -5.3, -1.4, 1.3], "r²SCAN+rVV10": [2.46, 2.46, -8.5, -4.1, -1.0], "optB88-vdW": [2.06, 2.06, -4.3, -0.6, 2.0], "RPBE": [1.46, 1.46, 2.0, 4.6, 6.5], "log10_prefactor": 17.5}, {"step": "CH* + C* → CHC*", "times": "1/6", "rev-vdW-DF2": [-0.31, 1.16, 0.8, 2.9, 4.4], "r²SCAN+rVV10": [-0.29, 1.27, -0.4, 2.0, 3.7], "optB88-vdW": [-0.31, 1.13, 1.1, 3.2, 4.7], "RPBE": [-0.33, 1.18, 0.6, 2.8, 4.3], "bonds_at_the_saddle": "C–C 2.28 Å", "log10_prefactor": 13.1}, {"step": "CHC* → C2* + H*", "times": "1/6", "rev-vdW-DF2": [0.31, 1.29, 0.7, 2.9, 4.4], "r²SCAN+rVV10": [1.29, 0.6, 2.8, 4.4], "optB88-vdW": [0.3, 1.3, 0.5, 2.7, 4.3], "RPBE": [0.36, 1.33, 0.2, 2.5, 4.1], "bonds_at_the_saddle": "C–H 1.44 Å", "log10_prefactor": 14.2}, {"step": "Cl* + H* → HCl*", "times": "2", "rev-vdW-DF2": [1.12, 1.27, 1.0, 3.3, 4.9], "r²SCAN+rVV10": [1.4, 1.53, -1.8, 1.0, 3.0], "optB88-vdW": [1.07, 1.26, 1.1, 3.4, 5.0], "RPBE": [0.75, 1.06, 3.2, 5.1, 6.5], "bonds_at_the_saddle": "Cl–H 1.49 Å", "log10_prefactor": 14.4}, {"step": "HCl* → HCl(g)", "times": "2", "rev-vdW-DF2": [11.6, 11.9, 12.1], "r²SCAN+rVV10": [0.24, 0.24, 11.6, 11.9, 12.1], "optB88-vdW": [0.27, 0.27, 11.2, 11.6, 11.9], "RPBE": [0.0, 0.0, 13.0, 13.1, 13.1], "log10_prefactor": 14.0}]}, "by_thermodynamics": {"about": "Each reactant's most favourable overall reaction by itself or with the film, whatever its rate, among the calculated solids and this network's gases, by rev-vdW-DF2's free energy at 300 °C.", "Ni(tmeda)Cl2": {"reaction": "49/6 NiAl(s) + Ni(tmeda)Cl2(g) → 11/6 Ni5Al3(s) + 2/3 AlCl3(s) + 2 AlN(s) + 2 C(s) + 4 CH4(g)", "electronic energy, and free energy at 200, 300 and 400 °C with each gas at 1 bar, in eV": {"rev-vdW-DF2": [-8.1, -10.18, -10.52, -10.87], "r²SCAN+rVV10": [-7.66, -9.73, -10.08, -10.42], "optB88-vdW": [-8.83, -10.91, -11.26, -11.6], "RPBE": [-7.1, -9.17, -9.52, -9.86]}, "agreement": "The functionals agree on the sign at 300 °C, where they differ by up to 1.74 eV, or 17% of its mean size."}, "Al(CH3)3": {"reaction": "2 NiAl(s) + Al(CH3)3(g) → Ni2Al3(s) + 3/4 C(s) + 9/4 CH4(g)", "electronic energy, and free energy at 200, 300 and 400 °C with each gas at 1 bar, in eV": {"rev-vdW-DF2": [-1.76, -2.04, -2.1, -2.16], "r²SCAN+rVV10": [-1.78, -2.06, -2.12, -2.18], "optB88-vdW": [-1.71, -1.98, -2.04, -2.1], "RPBE": [-1.58, -1.86, -1.92, -1.98]}, "agreement": "The functionals agree on the sign at 300 °C, where they differ by up to 0.20 eV, or 10% of its mean size."}, "H2": "none"}, "decomposition_in_the_gas": {"method": "Single points in Gaussian bases in our DFT code, on PBE0-D3(BJ) structures, for the single steps that a search with the learned potential OrbMol-v2 found likeliest. Saddles have transition-state theory's rates, and bonds that break without one a ceiling, from rejoining at every collision. The rates are for 10 Pa of the vapour in 100 Pa of N2, and are forward ones alone, so less is lost where the products rejoin. Surfaces, chains and routes of several steps aren't counted, and can be far faster. Against 5 measured rates of silanes' and aluminium alkyls' eliminations at high pressure, the rates were off by a mean factor of 18.1 in ωB97M-V, 19.8 in PBE0-D3(BJ) and 86.0 in r²SCAN-D4. As free-energy barriers, in ωB97M-V, 8 differences between them of over 0.2 eV (0.68 on average) were 29% off, and 100% had the right sign. So ωB97M-V missed our pass mark (tenfold, with differences under 50% off and 85% right in sign). No transition metal's rate was checked, nor the slowing at low pressure. These rates aren't in the simulation.", "Ni(tmeda)Cl2": {"fastest_at_400_°C": "Ni(tmeda)Cl2 → NiCl2 + tmeda", "doubts": ["Some of these results are doubtful; see the notes after them."], "log10 of a ceiling on the calculated channels' forward rate per second at 200, 300 and 400 °C": {"ωB97M-V": [-6.5, -2.2, 0.9], "PBE0-D3(BJ)": [-5.7, -1.5, 1.4], "r²SCAN-D4": [-5.7, -1.4, 1.5], "ωB97M(2)": [-7.6, -3.0, 0.1], "CCSD(T)": [-9.4, -4.5, -1.1]}, "notes_on_the_results": {"doubts": ["ωB97M-V's energy of Ni(tmeda)Cl2 → NiCl2 + tmeda is 26 kJ/mol below CCSD(T)'s 269 (both electronic), so the main value is unsure."]}}, "Al(CH3)3": {"fastest_at_400_°C": "Al(CH3)3 → Al(CH3)2 + CH3", "log10 of a ceiling on the calculated channels' forward rate per second at 200, 300 and 400 °C": {"ωB97M-V": [-21.6, -14.8, -9.9], "PBE0-D3(BJ)": [-18.9, -12.6, -8.1], "r²SCAN-D4": [-17.6, -11.4, -7.1], "ωB97M(2)": [-21.1, -14.3, -9.6], "CCSD(T)": [-20.3, -13.7, -9.0]}}, "H2": {"fastest_at_400_°C": "H2 → 2 H", "log10 of a ceiling on the calculated channels' forward rate per second at 200, 300 and 400 °C": {"ωB97M-V": [-39.8, -31.6, -25.8], "PBE0-D3(BJ)": [-38.0, -30.1, -24.5], "r²SCAN-D4": [-39.4, -31.3, -25.6], "ωB97M(2)": [-39.8, -31.6, -25.8], "CCSD(T)": [-40.2, -31.9, -26.1]}}}}, "simulated_growth": {"about": "Simulated every 25 °C. Growth is the metal's atoms a nm² in the last cycle, and counts from 0.15. It's unlimited, as in chemical vapour deposition, if it's over 30 or if a dose of the precursor by itself still deposits over a quarter as much after 200 to 1,900 s of it, on the shared steps, which lack any traps or routes that this cycle's add. That deposit may then still be changing, by tenfold or more. What one reactant deposits otherwise is named at about that share, and etching is a net loss of the metal. Such rates assume an endless supply of gas. Self-limited growth needn't be saturated, since the cycle may clear the residues that stop a reactant by itself. A window is where growth is self-limited, the metal's share of the deposit is within 9 at.% of the film's, the precursor doesn't go on depositing with its residues, and no foreign solid is named. One is named only if it's favoured at the end of every dose (in unlimited growth, of the precursor's), among the elements and the incomplete set of compounds, nearly all binary, that were calculated. The face also has to hold over one atom a nm² of each of its foreign elements, even if only in whole ligands, so a solid may be favoured within a window too. Of several, the one that gains most for each of its atoms is named, though another may be more stable. Where the cycles swing, and no solid passes that test in all of them, one that passes it in over half of them is named. Wherever growth passed those tests as self-limited, up to five cycles were also run with the precursor's dose 100 times as long, and likewise with that of any co-reactant with Al or Zn. The precursor's part of a deposit is its metal, and that co-reactant's is all the rest. Unless that part was then under 4.5 atoms a nm², or under 7.5 times the usual growth, whole runs followed with the dose 10 and 100 times as long, and one that swings gives its mean. A rise from one length to the next is steep if each usual dose's length adds over 0.15 atoms a nm², and over a quarter of the usual growth. Growth doesn't count as self-limited where that part passes 45 atoms a nm² (80 for the precursor on a metal, with a co-reactant of Si or B, or with one of Al or Zn where the precursor alone deposits under 0.15) with or after a steep rise, even if it then levels off. Where the hundredfold dose gave under 45, but over 13.5 and over 22.5 times the usual growth, a dose 1,000 times as long was run too, which counts only if its own rise is steep. All those runs start from the clean face, which a longer dose can poison sooner, so a rise can be missed. The amounts are given up to 400 °C, and not for the further runs. All four functionals put every checked deposition from a halide, a carbonyl or RuO4 too far uphill, by about half of its enthalpy's mean size, so a lack of growth, or etching, may be false even where they agree.", "doubt": "The precursor's carbon has no sink in the model's main runs, so any that stays shuts the face, and limits the growth by assumption. A lack of deposition by the precursor alone, or a window's upper end, is therefore no sign that it's stable. In the other limit, if its carbon can also become graphite with no barrier, which may be too easy, the precursor alone first goes on depositing at 425 °C in rev-vdW-DF2. Only bare C atoms and chains become graphite, so any other fragments can jam the face, and delay that by over 100 K. Each functional takes free Ni(tmeda)Cl2 at its own lowest spin, with 0 unpaired electrons in rev-vdW-DF2, but 2 in r²SCAN+rVV10 and 2 in RPBE. On the face they all began from rev-vdW-DF2's spin, so one that favours another may bind it too weakly, by up to several tenths of an eV. ", "rev-vdW-DF2": {"outcomes": {"50 to 100 °C": "self-limited growth, off the film's composition, with solid C favoured", "125 to 175 °C": "no growth of NiAl, with solid C favoured", "200 to 250 °C": "no growth of NiAl, with solid AlN favoured", "275 to 300 °C": "no growth of NiAl, with solid AlN favoured; the co-reactant by itself, from the clean face, goes on depositing its own metal", "325 °C": "no growth of NiAl, with solid AlN favoured", "350 to 375 °C": "self-limited growth, off the film's composition, with solid AlN favoured", "400 °C": "self-limited growth, off the film's composition, with solid C favoured", "425 °C": "growth, off the film's composition, with solid C favoured; a dose converts or removes nearly all of the main solid within reach, so the amounts may depend on that assumed depth; the deposit rises steeply with a longer dose of Al(CH3)3, to several layers", "450 to 500 °C": "growth, off the film's composition; a dose converts or removes nearly all of the main solid within reach, so the amounts may depend on that assumed depth; the deposit rises steeply with a longer dose of Al(CH3)3, to several layers", "525 to 600 °C": "the cycles deposit an excess of the co-reactant's metal, off the film's composition; a dose converts or removes nearly all of the main solid within reach, so the amounts may depend on that assumed depth", "625 to 650 °C": "the cycles deposit an excess of the co-reactant's metal, off the film's composition"}, "°C": [100, 150, 200, 250, 300, 350, 400], "Ni in a cycle": [0.18, 0, 0, 0, 0.023, 0.33, 5.3], "Al in a cycle": [0, 0, 0, 0.009, 0.036, 0.55, 10], "Ni from the precursor alone, with no sink for its carbon": [0, 0, 0.018, 0, 0.011, 0, 0], "Ni from the precursor alone, if its residues can form solids, and its carbon graphite, with no barrier": [0, 0, 0.019, 0.007, 0.014, 0, 0.014], "atoms from Al(CH3)3 alone, in one dose after a long exposure of the clean face": [0, 0, 0.012, 0.063, 0.47, 0.084, 0.034], "atoms a nm² in a cycle with longer doses of Al(CH3)3": {"350 °C": {"times as long": [1, 10, 100], "Ni": [0.33, 0.3, 0.34], "Al": [0.55, 0.97, 6.1]}, "375 °C": {"times as long": [1, 10, 100], "Ni": [1.4, 1.1, 1.2], "Al": [2.3, 3.4, 17]}, "400 °C": {"times as long": [1, 10, 100], "Ni": [5.3, 5.9, 6.1], "Al": [10, 18, 60]}}, "still_changing_in_the_last_cycle": "75, 125 and 250 °C", "earlier_cycles_that_did_grow_where_the_last_doesn't,_if_ten_or_more": {"125 °C": 43, "150 °C": 15, "175 °C": 10, "200 °C": 13, "225 °C": 10, "325 °C": 17}, "C left in broken ligands by its first dose": [0.74, 0.93, 1.0, 2.8, 5.7, 6.2, 9.1]}, "r²SCAN+rVV10": {"outcomes": {"50 to 150 °C": "no growth of NiAl, with solid C favoured", "175 to 325 °C": "no growth of NiAl, with solid AlN favoured", "350 °C": "growth, off the film's composition, with solid AlN favoured; the co-reactant by itself, from the clean face, goes on depositing its own metal", "375 °C": "self-limited growth, off the film's composition, with solid AlN favoured", "400 °C": "growth, off the film's composition, with solid C favoured; a dose converts or removes nearly all of the main solid within reach, so the amounts may depend on that assumed depth; the deposit rises steeply with a longer dose of Al(CH3)3, to several layers", "425 to 450 °C": "growth, off the film's composition, with solid C favoured; the deposit rises steeply with a longer dose of Al(CH3)3, to several layers", "475 to 500 °C": "growth, off the film's composition, with solid C favoured; the co-reactant by itself, from the clean face, goes on depositing its own metal", "525 °C": "the cycles deposit an excess of the co-reactant's metal, off the film's composition, with solid C favoured; the co-reactant by itself, from the clean face, goes on depositing its own metal", "550 to 625 °C": "the cycles deposit an excess of the co-reactant's metal, off the film's composition; the co-reactant by itself, from the clean face, goes on depositing its own metal", "650 °C": "the cycles deposit an excess of the co-reactant's metal, off the film's composition"}, "°C": [100, 150, 200, 250, 300, 350, 400], "Ni in a cycle": [0.13, 0, 0, 0, 0.027, 0.58, 2.4], "Al in a cycle": [0, 0, 0, 0.019, 0.4, 2.2, 5.6], "Ni from the precursor alone, with no sink for its carbon": [0, 0, 0.0087, 0, 0, 0, 0], "Ni from the precursor alone, if its residues can form solids, and its carbon graphite, with no barrier": [0, 0, 0.013, 0, 0, 0.0097, 0.019], "atoms from Al(CH3)3 alone, in one dose after a long exposure of the clean face": [0, 0, 0, 0, 0.028, 0.19, 0.07], "atoms a nm² in a cycle with longer doses of Al(CH3)3": {"375 °C": {"times as long": [1, 10, 100], "Ni": [2.6, 2.2, 2.2], "Al": [5.1, 10, 58]}, "400 °C": {"times as long": [1, 10, 100], "Ni": [2.4, 2.2, 2.2], "Al": [5.6, 21, 120]}}, "still_changing_in_the_last_cycle": "125 °C", "earlier_cycles_that_did_grow_where_the_last_doesn't,_if_ten_or_more": {"125 °C": 39, "150 °C": 12, "325 °C": 10}, "C left in broken ligands by its first dose": [1.5, 3.6, 5.0, 5.9, 10, 11, 11], "at_325_°C_where_the_cycles_give_no_growth": {"left_on_each_nm2": {"Al*": 13, "Al(CH3)*": 6.8, "NCHCHN*": 4.8, "C2*": 0.14}, "most_limiting_step": "NCH2CHN* → CH2CHN* + N*, in the dose and purge of H2. Its barrier on the bare face is 1.47 eV. Made ten times faster both ways, it raises the growth a few cycles later from 0.13 to 1.2, the most of 64 tried that pile up no residue. Over the last 20 of 200 more cycles the mean growth is 1.8 with that haste, and 0.13 without."}}, "optB88-vdW": {"outcomes": {"50 to 150 °C": "self-limited growth, off the film's composition, with solid C favoured", "175 to 200 °C": "no growth of NiAl, with solid C favoured", "225 to 300 °C": "no growth of NiAl, with solid AlN favoured", "325 to 400 °C": "self-limited growth, off the film's composition, with solid AlN favoured", "425 to 450 °C": "growth, off the film's composition, with solid AlN favoured; the deposit rises steeply with a longer dose of Al(CH3)3, to several layers", "475 °C": "growth, off the film's composition, with solid AlN favoured; a dose converts or removes nearly all of the main solid within reach, so the amounts may depend on that assumed depth; the deposit rises steeply with a longer dose of Al(CH3)3, to several layers", "500 °C": "growth, off the film's composition, with solid C favoured; a dose converts or removes nearly all of the main solid within reach, so the amounts may depend on that assumed depth; the deposit rises steeply with a longer dose of Al(CH3)3, to several layers", "525 to 650 °C": "the cycles deposit an excess of the co-reactant's metal, off the film's composition; a dose converts or removes nearly all of the main solid within reach, so the amounts may depend on that assumed depth"}, "°C": [100, 150, 200, 250, 300, 350, 400], "Ni in a cycle": [1.4, 0.27, 0, 0, 0.083, 0.54, 1.8], "Al in a cycle": [0, 0, 0, 0.022, 0.12, 0.84, 3.0], "Ni from the precursor alone, with no sink for its carbon": [0, 0.0064, 0, 0, 0.0067, 0, 0], "Ni from the precursor alone, if its residues can form solids, and its carbon graphite, with no barrier": [0, 0.0064, 0, 0, 0.0069, 0, 0], "atoms from Al(CH3)3 alone, in one dose after a long exposure of the clean face": [0, 0, 0, 0, 0.026, 0.067, 0.043], "atoms a nm² in a cycle with longer doses of Ni(tmeda)Cl2": {"125 °C, where a longer dose's amounts are still changing": {"times as long": [1, 10, 100], "Ni": [0.41, 0.28, 0.18]}, "150 °C, where a longer dose's amounts are still changing": {"times as long": [1, 10, 100], "Ni": [0.27, 0.2, 0.046]}, "325 °C": {"times as long": [1, 10, 100], "Ni": [0.31, 0.088, 0], "Al": [0.47, 0.14, 0.0062]}, "350 °C": {"times as long": [1, 10, 100], "Ni": [0.54, 0.084, 0.015], "Al": [0.84, 0.13, 0.023]}, "375 °C": {"times as long": [1, 10, 100], "Ni": [1.2, 0.29, 1.5], "Al": [1.9, 0.47, 2.3]}}, "atoms a nm² in a cycle with longer doses of Al(CH3)3": {"325 °C": {"times as long": [1, 10, 100], "Ni": [0.31, 0.42, 0.66], "Al": [0.47, 0.7, 2.0]}, "350 °C": {"times as long": [1, 10, 100], "Ni": [0.54, 0.67, 1.1], "Al": [0.84, 1.3, 4.8]}, "375 °C": {"times as long": [1, 10, 100], "Ni": [1.2, 1.4, 2.2], "Al": [1.9, 3.2, 15]}, "400 °C": {"times as long": [1, 10, 100, 1000], "Ni": [1.8, 2.5, 4.9, 19], "Al": [3.0, 7.2, 43, 450]}}, "still_changing_in_the_last_cycle": "75 to 200 and 250 °C", "earlier_cycles_that_did_grow_where_the_last_doesn't,_if_ten_or_more": {"175 °C": 89, "200 °C": 61, "225 °C": 33, "250 °C": 25, "275 °C": 15, "300 °C": 12}, "C left in broken ligands by its first dose": [0.014, 0.027, 0.08, 0.88, 0.66, 0.8, 1.8]}, "RPBE": {"outcomes": {"50 to 150 °C": "no growth of NiAl", "175 to 400 °C": "no growth of NiAl, with solid C favoured", "425 °C": "the cycles deposit an excess of the co-reactant's metal, with solid C favoured", "450 °C": "the cycles deposit an excess of the co-reactant's metal", "475 °C": "the cycles deposit an excess of the co-reactant's metal; the co-reactant by itself, from the clean face, goes on depositing its own metal", "500 to 650 °C": "growth, off the film's composition; the co-reactant by itself, from the clean face, goes on depositing its own metal"}, "°C": [100, 150, 200, 250, 300, 350, 400], "Ni in a cycle": [0, 0, 0, 0.0083, 0.014, 0.038, 0.07], "Al in a cycle": [0, 0, 0, 0.0088, 0.024, 0.94], "Ni from the precursor alone, with no sink for its carbon": [0, 0, 0, 0.011, 0.014, 0.011, 0.011], "Ni from the precursor alone, if its residues can form solids, and its carbon graphite, with no barrier": [0, 0, 0, 0.011, 0.018, 0.0097, 0.0099], "atoms from Al(CH3)3 alone, in one dose after a long exposure of the clean face": [0, 0, 0, 0, 0.013, 0.033, 0.061], "still_changing_in_the_last_cycle": "325 °C", "C left in broken ligands by its first dose": [0, 0, 0, 0, 0.037, 0.1], "at_400_°C_where_the_cycles_give_no_growth": {"left_on_each_nm2": {"Al*": 13, "Al(CH3)*": 3.5}, "most_limiting_step": "Ni(tmeda)Cl2* → Ni(tmeda)Cl* + Cl*, in the dose and purge of Ni(tmeda)Cl2. Its barrier on the bare face is 0.37 eV. Made ten times faster both ways, it raises the growth a few cycles later from 0.07 to 0.44, the most of 59 tried that pile up no residue. Over the last 20 of 200 more cycles the mean growth is 0.44 with that haste, and 0.07 without."}}, "rev-vdW-DF2, if every adsorbate crowds every other": {"50 to 75 °C": "no growth of NiAl, with solid C favoured", "100 to 200 °C": "self-limited growth, off the film's composition, with solid C favoured", "225 °C": "self-limited growth, with solid C favoured", "250 °C": "self-limited growth, with solid AlN favoured", "275 to 300 °C": "no growth of NiAl, with solid C favoured", "325 °C": "self-limited growth, with solid AlN favoured", "350 to 400 °C": "no growth of NiAl, with solid AlN favoured", "425 °C": "self-limited growth, with solid AlN favoured; a dose converts or removes nearly all of the main solid within reach, so the amounts may depend on that assumed depth", "450 °C": "self-limited growth, off the film's composition, with solid AlN favoured; a dose converts or removes nearly all of the main solid within reach, so the amounts may depend on that assumed depth", "475 to 500 °C": "self-limited growth, off the film's composition, with solid AlN favoured", "525 °C": "self-limited growth, off the film's composition", "550 °C": "self-limited growth; a dose converts or removes nearly all of the main solid within reach, so the amounts may depend on that assumed depth", "575 °C": "unlimited growth, off the film's composition, with solid C favoured; a dose converts or removes nearly all of the main solid within reach, so the amounts may depend on that assumed depth", "600 °C": "unlimited growth, off the film's composition, with solid C favoured", "625 to 650 °C": "unlimited growth, off the film's composition, with solid C favoured; the precursor by itself deposits more if its residues can form Ni3C (which is unstable to its elements at 300 °C, and so stands for an impure film)"}, "rev-vdW-DF2, if a metal atom can join or leave the film with one halogen, as at a kink": {"50 to 100 °C": "self-limited growth, off the film's composition, with solid C favoured", "125 to 175 °C": "no growth of NiAl, with solid C favoured", "200 to 250 °C": "no growth of NiAl, with solid AlN favoured", "275 to 300 °C": "no growth of NiAl, with solid AlN favoured; the co-reactant by itself, from the clean face, goes on depositing its own metal", "325 °C": "no growth of NiAl, with solid AlN favoured", "350 to 375 °C": "self-limited growth, off the film's composition, with solid AlN favoured", "400 °C": "self-limited growth, off the film's composition, with solid C favoured", "425 °C": "growth, off the film's composition, with solid C favoured; a dose converts or removes nearly all of the main solid within reach, so the amounts may depend on that assumed depth; the deposit rises steeply with a longer dose of Al(CH3)3, to several layers", "450 to 500 °C": "growth, off the film's composition; a dose converts or removes nearly all of the main solid within reach, so the amounts may depend on that assumed depth; the deposit rises steeply with a longer dose of Al(CH3)3, to several layers", "525 to 600 °C": "the cycles deposit an excess of the co-reactant's metal, off the film's composition; a dose converts or removes nearly all of the main solid within reach, so the amounts may depend on that assumed depth", "625 to 650 °C": "the cycles deposit an excess of the co-reactant's metal, off the film's composition"}}, "one_simulated_cycle": {"about": "Cycle 33 of rev-vdW-DF2's simulation at 350 °C, on each nm². Only the largest amounts are given.", "doses": [{"dose": "Ni(tmeda)Cl2", "gases_given_off_less_taken_up": {"H2(g)": 1.3, "Ni(tmeda)Cl2(g)": -0.33, "C2H2(g)": 0.28, "HCN(g)": 0.22, "Al(CH3)Cl2(g)": 0.098, "tmeda(g)": 0.072, "AlCl(g)": 0.064}, "left_after_its_purge": {"Al*": 13, "Al(CH3)*": 6.0, "NCHCHN*": 5.1, "C2*": 0.15, "N*": 0.12}, "change_in_solids": {"NiAl3(s)": -0.52, "Ni2Al3(s)": 0.33, "Ni3Al4(s)": 0.063, "Al(s)": -0.03}}, {"dose": "Al(CH3)3", "gases_given_off_less_taken_up": {"CH3(g)": 1.7, "Al(CH3)3(g)": -1.4, "H2(g)": 0.71, "AlH(CH3)2(g)": 0.33, "C2H2(g)": 0.29, "Al(CH3)2Cl(g)": 0.17, "Al(CH3)Cl2(g)": 0.098}, "left_after_its_purge": {"Al*": 13, "Al(CH3)*": 6.6, "NCHCHN*": 5.2, "C2*": 0.2}, "change_in_solids": {"NiAl3(s)": 0.36, "Ni2Al3(s)": -0.094, "Ni3Al4(s)": -0.052, "Al(s)": 0.025}}, {"dose": "H2", "gases_given_off_less_taken_up": {"C2H2(g)": 0.52, "NH3(g)": 0.13, "HCN(g)": 0.12, "H2(g)": -0.082, "AlH(CH3)2(g)": 0.034, "C2H4(g)": 0.033, "CH4(g)": 0.028}, "left_after_its_purge": {"Al*": 13, "Al(CH3)*": 6.2, "NCHCHN*": 4.8, "N*": 0.49, "C2*": 0.12}, "change_in_solids": {"NiAl3(s)": 0.2, "Ni2Al3(s)": -0.093}}]}, "simulated_window_up_to_400_°C": {"rev-vdW-DF2": "none", "r²SCAN+rVV10": "none", "optB88-vdW": "none", "RPBE": "none", "agreement": "No functional has one.", "rev-vdW-DF2, if every adsorbate crowds every other": "none", "rev-vdW-DF2, if the steps whose tops weren't found have no barrier": "none", "rev-vdW-DF2, if a metal atom can join or leave the film with one halogen, as at a kink": "none", "self-limited growth, without the window's other conditions": {"rev-vdW-DF2": "50 to 100 and 350 to 400 °C", "r²SCAN+rVV10": "375 °C", "optB88-vdW": "50 to 150 and 325 to 400 °C", "RPBE": "none"}}}